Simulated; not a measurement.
{"formula": "K4VP2S9", "space_group": "Pna2_1", "property": "band gap and magnetic moments under pressure", "method": {"name": "r²SCAN+rVV10, from cells of slightly less and more volume with the shape and atoms relaxed, at 0 K", "program": "dft", "known_error": "In our tests of r²SCAN on nine mostly stiff crystals without moments, the gap's dE/d ln V was on average 1.0 eV from the measured one and its dE/dP 7 meV per GPa, though a soft crystal's error per GPa can be many times that, and those tests say nothing of a magnet's slopes."}, "notes": ["The remaining notes are on the crystal's structure and ground state.", "Without a U, the gap in r²SCAN+rVV10 of a compound with moments on an open d shell can be several times too narrow.", "r²SCAN+rVV10 can choose the wrong magnetic order, or give one to a crystal that really has none."], "caution": "The crystal's structure or ground state is in some doubt; see the notes after the results.", "structure": {"cell": {"a": 19.195, "b": 6.734, "c": 12.745}, "sites": [["K", "4a", 0.0345, 0.2437, 0], ["K", "4a", 0.0678, 0.7502, 0.2003], ["K", "4a", 0.182, 0.7448, 0.6495], ["K", "4a", 0.2158, 0.2502, 0.8503], ["V", "4a", 0.125, 0.141, 0.425], ["P", "4a", 0.019, 0.7489, 0.825], ["P", "4a", 0.2308, 0.7481, 0.0252], ["S", "4a", 0.014, 0.2481, 0.4824], ["S", "4a", 0.0669, 0.4966, 0.7852], ["S", "4a", 0.0696, 0.996, 0.7827], ["S", "4a", 0.0814, 0.2484, 0.2614], ["S", "4a", 0.1248, 0.8272, 0.425], ["S", "4a", 0.1687, 0.2467, 0.5889], ["S", "4a", 0.1808, 0.4998, 0.0671], ["S", "4a", 0.1825, 0.9994, 0.0656], ["S", "4a", 0.2362, 0.2464, 0.3678]], "relaxed_in": "r²SCAN+rVV10", "starting_structure": "a measured one from the Crystallography Open Database"}, "values": {"gap_slope_with_pressure_meV_per_GPa": -50.0, "gap_slope_with_log_volume_eV": 1.12, "least_direct_gap_slope_with_log_volume_eV": null, "log_moment_slope_with_log_volume": 0.16, "hydrostatic_bulk_modulus_GPa": 22.4}, "ground_state": {"method": "r²SCAN+rVV10", "program": "dft", "energy_above_hull_meV_per_atom": 0, "band_gap_eV": 1.46, "magnetic_order": "ferromagnetic", "kind_of_order_is_decided_in_this_method": false}, "notes_on_the_results": {"notes": ["With 2% less and more volume (steps of 0.02 in ln V), and the shape and atoms relaxed, in the same magnetic order, the pressure changes by +0.48 and −0.42 GPa, which is a bulk modulus of 22.4 GPa. Each 1% of volume changes a by 0.28%, b by 0.34% and c by 0.38%.", "The r²SCAN+rVV10 gap changes by −23 meV when squeezed and by +22 meV when stretched, so dE/d ln V is 1.12 eV and dE/dP is −50.0 meV per GPa.", "The least direct gap is given no slope, since the cell folds the bands of a smaller one.", "The integral of the spin density's size, which is 0.10 μB per atom, changes by −0.34% when squeezed and by +0.31% when stretched, so d ln m/d ln V is 0.16. The net moment doesn't change.", "The remaining notes are on the crystal's structure and ground state.", "The magnetic order is undecided, since the lowest states are too close to rank with confidence."]}, "run_times": {"this_property": ["r²SCAN+rVV10 relaxation in a fixed cell, 6 runs (64 atoms, 30 k-points, spin-polarised): from 2.5 min (1 step) to 6.8 min (5 steps) on 16 vCPUs (Intel Xeon), summing to 26 min.", "r²SCAN+rVV10 single point with band energies, 3 runs (64 atoms, 30 k-points, spin-polarised): from 73 s (bands at 22 k-points) to 2.5 min (bands at 17 k-points) on 16 vCPUs, summing to 6.0 min.", "Together these used 8.6 vCPU-hours."]}}